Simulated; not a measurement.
{"formula": "SrAu6Zn6", "space_group": "Immm", "property": "relaxed structure and formation energy", "method": {"name": "r²SCAN", "program": "dft", "known_error": "On alloys and other crystals with few anions or none in our tests, it missed measured formation enthalpies by 0.05 eV per atom and volumes by 1.5% on average. Its competing phases and elements may have used any of our builds. Put on one zero, their energies agreed within 0.13 meV per atom in nine of ten, but about one magnetic run in fifty ended in another state."}, "notes": ["A learned potential took the relaxation's first steps, and DFT finished it. No distortion of lower symmetry was looked for, except any that an order of spins or orbitals brings, so the crystal may be unstable against one.", "The values with spin–orbit coupling rest on a further run, with no atom moved. All the others leave it out.", "The hull is built from a list of measured and predicted phases of these elements, in the same method. Most of those were relaxed by a learned potential and then loosely by DFT, which in a few left the potential's cell as it was.", "In our tests the cohesive energies of 22 transition metals missed by 0.4 eV per atom on average, and a compound carries its elements' errors in proportion.", "The states at the Fermi level are averaged over about 0.1 eV.", "A label such as Au1 counts that element's sites, in the structure's order.", "The formation energy is relative to fcc Sr (ferromagnetic in r²SCAN, unlike the real metal; the moments lower that metal by about 8 meV per Sr atom), fcc Au and hcp Zn.", "Our list of phases has no other structure of this formula, so none was compared."], "values": {"formation_energy_eV_per_atom": -0.348, "energy_above_hull_meV_per_atom": 30, "cohesive_energy_eV_per_atom": 2.74, "band_gap_eV": 0.0, "states_at_fermi_level_per_eV_per_atom": 0.27, "unenhanced_sommerfeld_coefficient_mJ_per_K2_per_mol_of_atoms": 0.64, "density_g_per_cm3": 12.41, "volume_Å3_per_atom": 17.11, "magnetic_order": "none", "formation_energy_with_spin_orbit_eV_per_atom": -0.349, "band_gap_with_spin_orbit_eV": 0.0, "states_at_fermi_level_with_spin_orbit_per_eV_per_atom": 0.27, "dimensions_of_bonding": 3, "is_polar": false, "nearest_neighbours_Å": {"Zn–Zn": 2.61, "Au–Zn": 2.67, "Sr–Au": 3.07}, "neighbours": {"Sr": "8 Au (2 at 3.07, 4 at 3.16 and 2 at 3.27 Å) and 12 Zn (4 at 3.38 and 8 at 3.52 Å)", "Au1": "6 Zn (2 at 2.76 and 4 at 2.81 Å), 7 Au (1 at 2.90, 2 at 3.28 and 4 at 3.32 Å) and 1 Sr at 3.07 Å", "Au2": "6 Zn (4 at 2.76 and 2 at 2.78 Å), 7 Au (1 at 2.90, 2 at 3.00 and 4 at 3.32 Å) and 1 Sr at 3.27 Å", "Au3": "6 Zn (4 at 2.67 and 2 at 2.79 Å), 4 Au (2 at 3.00 and 2 at 3.28 Å) and 2 Sr at 3.16 Å", "Zn1": "4 Zn at 2.70 Å, 6 Au (2 at 2.76, 2 at 2.78 and 2 at 2.79 Å) and 2 Sr at 3.38 Å [distorted icosahedron]", "Zn2": "4 Zn (2 at 2.61 and 2 at 2.70 Å), 6 Au (2 at 2.67, 2 at 2.76 and 2 at 2.81 Å) and 2 Sr at 3.52 Å [icosahedron]"}, "lowest_mixture_of_other_formulas": [{"formula": "AuZn", "space_group": "P2_13", "share_of_atoms": 0.426, "formation_energy_eV_per_atom": -0.232, "structure_is_by_analogy": true}, {"formula": "Sr2Au6Zn3", "space_group": "R-3c", "share_of_atoms": 0.325, "formation_energy_eV_per_atom": -0.593, "structure_is_from": "the Materials Project"}, {"formula": "SrAu4Zn9", "space_group": "I4/mcm", "share_of_atoms": 0.248, "formation_energy_eV_per_atom": -0.346, "structure_is_by_analogy": true}], "energy_above_that_mixture_meV_per_atom": 30}, "structure": {"cell": {"a": 5.21, "b": 9.043, "c": 9.44}, "sites": [["Sr", "2a", 0, 0, 0], ["Au", "4g", 0, 0.3395, 0], ["Au", "4i", 0, 0, 0.3466], ["Au", "4j", 0.5, 0, 0.1888], ["Zn", "4h", 0, 0.2622, 0.5], ["Zn", "8k", 0.25, 0.25, 0.25]], "relaxed_in": "r²SCAN", "before_relaxation": {"source": "a calculated one from the Alexandria database", "space_group": "Immm", "cell": {"a": 5.29, "b": 9.176, "c": 9.511}, "sites": [["Sr", "2a", 0, 0, 0], ["Au", "4g", 0, 0.3408, 0], ["Au", "4i", 0, 0, 0.3452], ["Au", "4j", 0.5, 0, 0.1881], ["Zn", "4h", 0, 0.2622, 0.5], ["Zn", "8k", 0.25, 0.25, 0.25]]}}, "notes_on_the_results": {"notes": ["The AuZn in the mixture lies 10 meV per atom below a measured form, which is in space group Pm-3m (COD 1510322).", "The relaxed crystal is itself among the listed phases, one from Alexandria.", "No lower state came from starting with parallel spins."]}, "run_times": {"relaxation_and_ground_state": ["The learned potential PET-MAD, first guess at the structure, which DFT may not use (13 atoms): 16 s on 4 vCPUs (AMD EPYC).", "r²SCAN single point, 4 runs (13 atoms): from 21 s (160 k-points, light settings) to 29 s (45 k-points, spin-polarised) on 4 vCPUs, summing to 1.7 min.", "r²SCAN single point (13 atoms, 500 k-points): 9 s on 16 vCPUs (AMD EPYC).", "r²SCAN relaxation (13 atoms, 160 k-points, 5 steps): 26 s on 4 vCPUs (Intel Xeon 6975P-C).", "r²SCAN relaxation (13 atoms, 500 k-points, 5 steps): 27 s on 16 vCPUs (Intel Xeon).", "r²SCAN single point with band energies (13 atoms, 256 k-points, bands at 228 k-points): 38 s on 4 vCPUs (Intel Xeon 6975P-C).", "r²SCAN single point with density of states (13 atoms, 108 k-points, 864-point k-mesh for the density of states): 14 s on 16 vCPUs (AMD EPYC).", "r²SCAN+SOC single point with density of states (13 atoms, 108 k-points, 864-point k-mesh for the density of states): 43 s on 16 vCPUs (AMD EPYC).", "Together these used 37 vCPU-minutes."]}}